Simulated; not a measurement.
{"formula": "BaTe", "space_group": "P6_3/mmc", "property": "point defect", "of": {"defect": "Ba vacancy"}, "method": {"name": "r²SCAN+rVV10 supercell at one k-point, searched from several starting structures in PBEsol, corrected for its size, and set against HSE06's band edges", "program": "VASP 6.6.1, with our DFT code for the band edges and the permittivity, and pydefect 0.10.1 for the correction", "known_error": "This sort of defect wasn't checked systematically, but donors' levels deeper than 0.1 eV were 0.4 eV from measured ones on average, and anion vacancies' 0.6 eV, and localised holes were up to 0.8 eV too deep; formation energies were 0.5 eV off for Schottky and Frenkel pairs, nearly all in halides, and a like calculation of neutral oxygen vacancies was 0.8 eV off."}, "notes": ["Charges from +2 to −2 were calculated, in a supercell of 48 atoms whose images lie 9.6 Å apart. There, at one mean-value k-point, away from Γ, VASP relaxed 30 defect structures with PBEsol, and then, with r²SCAN+rVV10, the best at each charge that the defect held. A relaxation stops, often at its first step in the second functional, once it is predicted to gain under 4 meV more in the first or 8 meV in the second, and that gain is counted. One that runs out of steps may have up to 50 meV left. The size correction (after Kumagai and Oba) uses a static permittivity of 9.3 to 13.2 by axis.", "The remaining notes are on the crystal's structure and ground state.", "The gap in r²SCAN+rVV10 is typically 20 to 30% too narrow, by our tests."], "caution": "Some of these results are doubtful; see the notes after them.", "structure": {"cell": {"a": 4.803, "c": 8.586}, "sites": [["Ba", "2c", "1/3", "2/3", 0.25], ["Te", "2a", 0, 0, 0]], "relaxed_in": "r²SCAN+rVV10", "starting_structure": "a calculated one from the Alexandria database"}, "values": {"host_band_gap_eV": 2.01, "stable_charges": [1, 0, -1, -2], "transition_levels": [{"charges": "+1/0", "above_valence_band_eV": 0.12, "below_conduction_band_eV": 1.89}, {"charges": "0/-1", "above_valence_band_eV": null, "below_conduction_band_eV": null}, {"charges": "-1/-2", "above_valence_band_eV": 0.58, "below_conduction_band_eV": 1.43, "kind": "hole localised at the defect"}], "formation_energy_with_fermi_level_at_valence_band_top_eV": {"+2": 2.4, "+1": 2.3, "0": 2.42, "-1": 2.71, "-2": 3.29}, "formation_energy_with_fermi_level_in_mid_gap_eV": 1.28, "growth_for_these_energies": {"favours_the_defect": "most", "chemical_potentials_from_elements_at_0_K_eV": {"Ba": -3.84}, "in_equilibrium_with": ["solid BaTe₂ from the Materials Project"]}, "opposite_growth": {"chemical_potentials_from_elements_at_0_K_eV": {"Ba": -0.29}, "in_equilibrium_with": ["solid Ba₆Te₅ from Alexandria"], "adds_to_formation_energy_eV": 3.55}, "unpaired_electrons": {"+1": 1, "0": null, "-1": 1, "-2": 0}, "capture_of_a_carrier": {"charge_before": -1, "captures": "electron", "zero_phonon_line_eV": 1.43, "relaxation_energy_eV": 0.26, "mean_phonon_energy_meV": 14, "huang_rhys_factor": 19.4, "classical_barrier_to_nonradiative_capture_eV": 1.29, "emission_peak_if_radiative_eV": 1.17, "emission_width_at_300_K_eV": 0.28}}, "ground_state": {"method": "r²SCAN+rVV10", "program": "our DFT code", "energy_above_hull_meV_per_atom": 79, "magnetic_order": "none"}, "notes_on_the_results": {"notes": ["Aligned by the mean electrostatic potential, HSE06's valence-band top lies 0.24 eV below r²SCAN+rVV10's, and its conduction-band bottom 0.24 eV above r²SCAN+rVV10's, whose gap is 1.53 eV with the supercell's settings. These values leave out spin–orbit coupling, which narrows the ground state's gap by 0.09 eV. Unless it is said below, a deep level stays put while those edges move, so its depth changes by that edge's shift.", "The level (0/−1) isn't settled, since if the localised hole comes out too deep, it comes out too near the valence band. The crossing (0/−2) doesn't depend on that, and lies 0.43 eV above the valence-band top. At the level (−1/−2) the hole is localised on a pair of Te that were 4.37 Å apart. Its energy is taken from the orbital that it empties, in the distorted cell with that orbital filled, since r²SCAN would spread it out, and moves with the valence-band top from r²SCAN to HSE06.", "At a charge of −2, its 6 nearest Te (at first 3.51 Å away) move about 0.05 Å outwards. At a charge of 0, its 6 nearest Te (at first 3.51 Å away) move by up to 0.1 Å outwards and 0.6 Å inwards, and two Te have formed a bond of 2.85 Å. At a charge of +1, with one unpaired electron and 51% of the atoms' spin on two Te, its 6 nearest Te (at first 3.51 Å away) move by up to 0.1 Å outwards and 0.7 Å inwards, and two Te have formed a bond of 2.83 Å. At a charge of −1 the defect has the localised hole. It is shared by two Te, which close from 4.37 to 4.03 Å and hold 37% and 33% of its orbital.", "At a charge of +2 it or the atoms near it can rearrange, but the best such structure that was found misses being stable by 0.10 eV where it comes nearest: its 6 nearest Te (at first 3.51 Å away) move by up to 0.6 Å inwards, and 4 atoms have between them formed 2 Te–Te bonds of 2.86 Å.", "At a charge of −1 the defect can capture an electron from the conduction-band bottom, which frees 1.43 eV. The atoms then move, by 4.0 amu^½ Å in mass-weighted distance, and give 0.26 eV to phonons, so the emission peaks at 1.17 eV. Of that relaxation, 0.03 eV is the correction for the cell's size, mostly for the ions' polarisation beyond it. The motion and its forces are only those within the cell. By the forces that set off that motion, the phonons' mean energy is 14 meV, and so the Huang–Rhys factor is 19. That makes the band 0.14 eV wide at half its height in the cold, and 0.28 eV at 300 K. The two states' parabolas cross 1.3 eV up, which is the classical barrier to capture without light. Any error in HSE06's gap passes into these energies. Stiff modes rule the phonons' mean energy, so the Huang–Rhys factor is a lower bound. In our tests in GaN, this method's emission peaks were 0.15 to 0.9 eV too low.", "At a charge of 0 or above, the vacancy's holes can bond the anions around it in many ways. So further starting structures brought those anions together, or moved one towards the empty site. The most promising new structures, if any, were also relaxed in r²SCAN+rVV10, and count where it finds them clearly lower. A still lower one isn't ruled out. The spin isn't settled, since with two unpaired electrons the charge of 0 lies only about 0.12 eV higher than with none.", "These numbers aren't settled, and are only for information. Counted from the valence-band top, the runs put the level (0/−1) at 0.29 eV.", "With the Fermi level less than 0.36 eV below the conduction-band bottom its energy is below zero, so it would form until it had pushed the Fermi level back.", "The level (+1/0) lies inside r²SCAN's own valence band, and would leave the gap if it moved with that edge to HSE06's. The charges 0 and −1 are stable by 0.14 eV at most, which is within this method's error, so they may not all be stable. Each charge's spin was chosen at a k-point that splits degenerate levels, and in PBEsol unless another came close there, so a higher one may be the true one.", "The remaining notes are on the crystal's structure and ground state.", "The crystal lies 79 meV per atom above another structure of this formula, a measured one (COD 9008602) in space group Fm-3m."]}, "run_times": {"this_property": ["Our DFT code, r²SCAN single point, 2 runs (4 atoms): 4 s (75 k-points) and 5 s (320 k-points) on 4 vCPUs (AMD EPYC).", "Our DFT code, r²SCAN single point with band energies, 3 runs (4 atoms): from 5 s (75 k-points, bands at 19 k-points) to 7 s (144 k-points, bands at 4 k-points) on 4 vCPUs, summing to 19 s.", "Our DFT code, HSE06 single point with band energies (4 atoms, 75 k-points, bands at 1 k-point): 20 s on 16 vCPUs (Intel Xeon).", "Our DFT code, r²SCAN DFPT Γ-point phonons, permittivity and Born charges with their ground state (4 atoms, 144 k-points, 405-point k-mesh for the density and further k-points of its own for the field's response): 99 s on 4 vCPUs (Intel Xeon).", "pydefect, finite-size charge corrections, 37 runs: 2 to 5 s each on 4 vCPUs, summing to 82 s.", "Its runs, timed or not, include those on the perfect crystal, and any on an element, but not those behind its hull of competing phases."]}}